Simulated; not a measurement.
{"formula": "Fe4Ni3Pd", "space_group": "Pmma", "property": "electric field gradients and quadrupole couplings", "method": {"name": "r²SCAN", "program": "our DFT code", "known_error": "In our tests on 74 crystals, none a known magnet or with a U, 83 quadrupole couplings lay typically 10% from the measured ones, but small ones can be far off, and in four salts with nearly degenerate d orbitals Fe's Mössbauer splittings were mostly 1.6 to 3 times too large."}, "notes": ["The gradients are for atoms at rest. Vzz is the tensor's principal value of largest size. A coupling is the size of eQVzz/h, for the isotope's tabulated quadrupole moment Q (Stone, IAEA, INDC(NDS)-0833, 2021). A site's number counts its element's sites in the structure's order.", "The gradient at Pd is what is left of large parts that cancel. In our repeats of gradients over 0.3 × 10²¹ V/m² that passed our other checks, our DFT code's and VASP's sizes differed by over a quarter at 3 of 36 sites of Pd and 12 of 55 of Pt.", "The gradients are those of the magnetic state, whose order, uneven filling of the orbitals or slight distortion can give a site a gradient or an asymmetry that the structure's symmetry forbids. Where it makes a site's atoms differ, the largest is given. An NQR line leaves out the hyperfine field of that order, which would split it.", "The remaining notes are on the crystal's structure and ground state.", "r²SCAN puts the magnetic metals Cr, Fe and Co too low in energy beside many of their compounds, so one that has been made can seem unstable, most of all where that element is among its competing phases.", "r²SCAN can give a metal moments that are too large, or that the real one lacks, and can choose the wrong order."], "caution": "Some of these results are doubtful; see the notes after them.", "structure": {"cell": {"a": 8.343, "b": 5.14, "c": 4.42}, "sites": [["Fe", "4g", 0, 0.2399, 0], ["Fe", "4k", 0.25, 0.2383, 0.3373], ["Ni", "2c", 0, 0, 0.5], ["Ni", "2e", 0.25, 0, 0.8342], ["Ni", "2f", 0.25, 0.5, 0.8556], ["Pd", "2d", 0, 0.5, 0.5]], "relaxed_in": "r²SCAN", "starting_structure": "a calculated one from the Alexandria database"}, "values": {"sites": {"Fe1": {"Vzz_1e21_V_per_m2": 3.98, "asymmetry": 0.36}, "Fe2": {"Vzz_1e21_V_per_m2": -1.69, "asymmetry": 0.56}, "Ni1": {"Vzz_1e21_V_per_m2": -0.77, "asymmetry": 0.74, "Vzz_axis": "at 42° to its shortest bond (to Fe)", "isotope": "61Ni", "quadrupole_coupling_size_MHz": 3.02, "highest_NQR_line_MHz": 1.64}, "Ni2": {"Vzz_1e21_V_per_m2": 0.89, "asymmetry": 0.62, "Vzz_axis": "along b (towards a neighbouring Ni)", "isotope": "61Ni", "quadrupole_coupling_size_MHz": 3.5, "highest_NQR_line_MHz": 1.86}, "Ni3": {"Vzz_1e21_V_per_m2": -0.36, "asymmetry": 0.73, "Vzz_axis": "along a", "isotope": "61Ni", "quadrupole_coupling_size_MHz": 1.39, "highest_NQR_line_MHz": 0.755}, "Pd": {"Vzz_1e21_V_per_m2": 2.59, "asymmetry": 0.13, "isotope": "105Pd", "quadrupole_coupling_size_MHz": 41.4, "highest_NQR_line_MHz": 12.4}}}, "ground_state": {"method": "r²SCAN", "program": "our DFT code", "energy_above_hull_meV_per_atom": 47, "magnetic_order": "ferromagnetic"}, "notes_on_the_results": {"notes": ["At Ni1, a coarser mesh of k-points changes the gradient by 9%.", "At Ni2, a coarser mesh of k-points changes the gradient by 6%.", "At Ni3, a coarser mesh of k-points changes the gradient by 16%.", "By Löwdin's projections, Ni1's d orbitals hold 8.81 electrons, and dxy + dx²−y² − (dxz + dyz)/2 − dz² is −0.01, with z along the axis of Vzz; Ni2's d orbitals hold 8.82 electrons, and dxy + dx²−y² − (dxz + dyz)/2 − dz² is 0.00, with z along the axis of Vzz; Ni3's d orbitals hold 8.81 electrons, and dxy + dx²−y² − (dxz + dyz)/2 − dz² is −0.01, with z along the axis of Vzz. These counts move charge from anions to cations, so they compare only between sites with like neighbours, and to about 0.03 electron. A positive imbalance makes Vzz more positive, but uneven p orbitals, which aren't counted, often outweigh it.", "The gradient at Ni1, Ni2 and Ni3 is less sure than the known error says. In our repeats of gradients over 0.3 × 10²¹ V/m² that passed our other checks, our DFT code's and VASP's sizes differed by over a quarter at 17 of 48 sites of Ni and 12 of 44 of Ir, against 4% of all others.", "At Fe1, Fe2 and Pd, a coarser mesh of k-points may change the gradient by up to a quarter, or by 0.04 × 10²¹ V/m² where it is small."]}, "run_times": {"this_property": ["Our DFT code, r²SCAN single point with electric field gradients, 2 runs (16 atoms, spin-polarised): 1.7 min (448 k-points) and 3.2 min (990 k-points) on 16 vCPUs (Intel Xeon).", "Our DFT code, r²SCAN single point (16 atoms, 448 k-points, spin-polarised): 2.0 min on 16 vCPUs (Intel Xeon).", "Together these used 1.8 vCPU-hours."]}}